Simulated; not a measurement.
{"material": "Pm-3m Sc₃InN(100) on P6₃/mmc Re(10-10)", "family": "joints between two conductors", "design": {"substrate": "Re", "film": "Sc3InN", "fit": 1}, "method": "One abrupt interface between two stoichiometric slabs in vacuum, at 0 K, with the film strained to the substrate. Indices are on the axes of each space group's standard setting. Each crystal was relaxed beforehand in r²SCAN+rVV10 in VASP. The learned potential PET-MAD ranked its faces and endings, and with D3 chose the arrangement, and but for magnetic metals and some other magnets set the film's thinning and inner displacements and each slab's far face, which DFT holds as they are. r²SCAN+rVV10 in our DFT code (PAW, 480 eV, dipole correction) relaxed up to 6 Å on each side of the interface, and the same atoms of each slab alone, for up to three pairs of endings. The values are those of the pair with the highest work of separation less the cost of its two cuts, which is the potential's less what the bare slabs gain in DFT.", "check_against_measurements": {"summary": "The works were compared with published values for 30 pairs. The 6 pairs of solid elements, whose values rest on estimated surface energies, were 0.27 J/m² off (root mean square), but the 24 of a metal on a carbide, nitride or boride, mostly measured as liquid drops and then raised by 28% (the median by which the solid metals' calculated surface energies exceed their liquids' measured surface tensions), were 1.3 J/m² too high on average, and their differences hardly beat predicting none (1.15 against 1.26 J/m²). The work functions of 41 faces, nearly all of elements, were 0.31 eV off, and 0.11 eV too low on average. Works between other compounds, and the distance, are unchecked. About a fifth of the library was added after this comparison: most of its magnets, ordered alloys and semimetals, every crystal of over 24 atoms, and those with Pr, Nd or a noble gas.", "properties": {"work of separation": {"bar": "missed, with an error in a change of 1.18 J/m², against a bar of 0.45 and 1.44 for predicting no change", "least_change_taken_as_resolved": "1.45 J/m²"}, "contact potential": {"bar": "missed, with an error in a change of 0.41 eV, against a bar of 0.30 and 0.82 for predicting no change", "least_change_taken_as_resolved": "0.45 eV"}}}, "warnings": ["Nothing tests whether the two crystals would react, or whether this interface could be grown. Other faces, endings or oxygen contents can give very different values."], "substrate": {"formula": "Re", "space_group": "P6_3/mmc", "lattice_lengths_A": [2.751, 2.751, 4.448], "face": "(10-10)", "cells_in_the_ending": 1, "outer_planes_before_relaxing": "Re, Re at 0.8 Å, Re at 2.4 Å", "bare_work_function_eV": 4.81}, "film": {"formula": "Sc3InN", "space_group": "Pm-3m", "lattice_lengths_A": [4.453, 4.453, 4.453], "face": "(100)", "cells_in_the_ending": 1, "outer_planes_before_relaxing": "Sc₂N, ScIn at 2.2 Å", "note": "The lattice lengths are the unstrained crystal's, and the bare levels the strained film's.", "bare_work_function_eV": 3.4}, "fit": "3 cells of Sc₃InN(100) on 5 of Re(10-10), with [010] along [0001], in 61.2 Å² and 95 atoms; the film is strained by +3.0% and −0.1% in the plane and −0.7% along its normal", "values": {"work_of_separation_J_per_m2": 3.6, "shortest_distance_across_A": 2.07, "contact_potential_eV": -1.42}, "standard_errors": {}, "definitions": {"work_of_separation_J_per_m2": "The energy to part the interface into two relaxed slabs, with the film still strained.", "shortest_distance_across_A": "The shortest distance between an atom of the substrate and one of the film.", "contact_potential_eV": "The film's work function less the substrate's, on the bare faces that join."}, "search": ["the learned potential PET-MAD, with D3's dispersion, relaxed 32 placings of 2 pairs of endings, and has a work of separation of 4.08 J/m² for this one", "Re ends, before relaxing and in one cell of its face, in Re, Re at 0.8 Å, Re at 2.4 Å", "Sc₃InN ends, before relaxing and in one cell of its face, in Sc₂N, ScIn at 2.2 Å"], "other_endings": ["in the same DFT with Sc₃InN ending in ScIn, Sc₂N at 2.2 Å, which ranks 0.54 J/m² behind: contact potential −1.24 eV and work of separation 3.06 J/m² (its joined cell's furthest atom, of In, moved 0.36 Å)"], "bonding": "shortest distance across 2.07 Å (N–Re, the film's atom first); contacts within 1.17 times their covalent radii and 0.7 Å of both atoms' shortest: N–Re 4.9 per nm² at 2.07–2.27 Å, Sc–Re 16.3 per nm² at 2.53–3.44 Å", "structure": {"cell_A": [[0.0, 4.448, 0.0], [-13.755, 0.0, 0.0], [0.0, 0.0, 38.4]], "symbols": "Re Re Re Re Re Re Re Re Re Re Re Re Re Re Re Re Re Re Re Re Re Re Re Re Re Re Re Re Re Re Re Re Re Re Re Re Re Re Re Re Re Re Re Re Re Re Re Re Re Re Sc In Sc Sc N Sc In Sc Sc N Sc In Sc Sc N Sc In Sc Sc N Sc In Sc Sc N Sc In Sc Sc N Sc In Sc Sc N Sc In Sc Sc N Sc In Sc Sc N", "substrate_atoms": 50, "positions_from_the_learned_potential_A": [[-8.25, 3.33, 7.58], [-9.63, 1.11, 8.22], [-9.63, 3.33, 9.8], [-11.0, 1.11, 10.62], [-8.25, 3.34, 12.22], [-9.62, 1.11, 13.0], [-9.59, 3.34, 14.62], [-10.95, 1.11, 15.35], [-8.25, 3.34, 17.13], [-9.69, 1.11, 17.79], [-5.5, 3.33, 7.58], [-6.88, 1.11, 8.22], [-6.88, 3.33, 9.8], [-8.25, 1.11, 10.62], [-5.5, 3.34, 12.22], [-6.88, 1.11, 13.0], [-6.91, 3.34, 14.62], [-8.25, 1.11, 15.45], [-5.49, 3.34, 16.88], [-6.8, 1.11, 17.79], [-2.75, 3.33, 7.58], [-4.13, 1.11, 8.22], [-4.13, 3.33, 9.8], [-5.5, 1.11, 10.62], [-2.75, 3.34, 12.22], [-4.13, 1.11, 12.99], [-4.1, 3.34, 14.59], [-5.54, 1.11, 15.34], [-2.79, 3.34, 17.04], [-4.13, 1.11, 17.54], [-13.75, 3.33, 7.58], [-1.38, 1.11, 8.22], [-1.38, 3.33, 9.8], [-2.75, 1.11, 10.62], [-0.0, 3.34, 12.22], [-1.37, 1.11, 12.99], [-1.37, 3.34, 14.65], [-2.72, 1.11, 15.38], [-13.72, 3.34, 17.04], [-1.37, 1.11, 17.88], [-11.0, 3.33, 7.58], [-12.38, 1.11, 8.22], [-12.38, 3.33, 9.8], [-13.75, 1.11, 10.62], [-11.0, 3.34, 12.22], [-12.38, 1.11, 12.99], [-12.4, 3.34, 14.59], [-0.02, 1.11, 15.38], [-11.02, 3.34, 16.89], [-12.37, 1.11, 17.54], [-5.96, 1.11, 30.82], [-8.25, 3.33, 30.72], [-5.95, 3.33, 28.67], [-8.25, 1.11, 28.67], [-5.96, 1.11, 28.67], [-5.96, 1.11, 26.47], [-8.25, 3.34, 26.43], [-5.96, 3.34, 24.27], [-8.25, 1.12, 24.27], [-5.96, 1.11, 24.27], [-5.94, 1.11, 22.05], [-8.25, 3.34, 22.12], [-5.92, 3.34, 19.6], [-8.25, 1.11, 20.1], [-6.07, 1.11, 19.92], [-1.37, 1.11, 30.82], [-3.67, 3.33, 30.72], [-1.37, 3.33, 28.67], [-3.66, 1.11, 28.67], [-1.37, 1.11, 28.67], [-1.37, 1.11, 26.47], [-3.66, 3.34, 26.43], [-1.37, 3.34, 24.27], [-3.67, 1.12, 24.27], [-1.37, 1.11, 24.27], [-1.37, 1.12, 22.08], [-3.67, 3.34, 22.08], [-1.38, 3.34, 19.7], [-3.61, 1.11, 20.02], [-1.38, 1.11, 19.98], [-10.54, 1.11, 30.82], [-12.84, 3.33, 30.72], [-10.54, 3.33, 28.67], [-12.83, 1.11, 28.67], [-10.54, 1.11, 28.67], [-10.54, 1.11, 26.47], [-12.83, 3.34, 26.43], [-10.54, 3.34, 24.27], [-12.84, 1.12, 24.27], [-10.54, 1.11, 24.27], [-10.55, 1.12, 22.04], [-12.83, 3.33, 22.08], [-10.58, 3.34, 19.6], [-12.9, 1.11, 20.02], [-10.42, 1.11, 19.92]], "relaxed_positions_A": [[-8.25, 3.33, 7.58], [-9.63, 1.11, 8.22], [-9.63, 3.33, 9.8], [-11.0, 1.11, 10.62], [-8.25, 3.34, 12.22], [-9.63, 1.11, 13.0], [-9.6, 3.34, 14.61], [-10.96, 1.11, 15.36], [-8.26, 3.34, 17.08], [-9.67, 1.11, 17.79], [-5.5, 3.33, 7.58], [-6.88, 1.11, 8.22], [-6.88, 3.33, 9.8], [-8.25, 1.11, 10.62], [-5.5, 3.34, 12.22], [-6.88, 1.11, 13.0], [-6.91, 3.34, 14.61], [-8.25, 1.11, 15.41], [-5.51, 3.34, 16.88], [-6.84, 1.11, 17.79], [-2.75, 3.33, 7.58], [-4.13, 1.11, 8.22], [-4.13, 3.33, 9.8], [-5.5, 1.11, 10.62], [-2.75, 3.34, 12.22], [-4.12, 1.11, 13.03], [-4.1, 3.34, 14.59], [-5.54, 1.11, 15.36], [-2.79, 3.34, 17.06], [-4.18, 1.11, 17.56], [-13.75, 3.33, 7.58], [-1.38, 1.11, 8.22], [-1.38, 3.33, 9.8], [-2.75, 1.11, 10.62], [0.0, 3.34, 12.22], [-1.38, 1.11, 13.02], [-1.38, 3.34, 14.66], [-2.72, 1.11, 15.44], [-13.73, 3.34, 17.06], [-1.37, 1.11, 17.93], [-11.0, 3.33, 7.58], [-12.38, 1.11, 8.22], [-12.38, 3.33, 9.8], [-13.75, 1.11, 10.62], [-11.0, 3.34, 12.22], [-12.38, 1.11, 13.03], [-12.4, 3.34, 14.59], [-0.03, 1.11, 15.43], [-11.0, 3.34, 16.88], [-12.32, 1.11, 17.56], [-5.96, 1.11, 30.85], [-8.25, 3.33, 30.76], [-5.95, 3.33, 28.71], [-8.25, 1.11, 28.71], [-5.96, 1.11, 28.7], [-5.96, 1.11, 26.51], [-8.25, 3.33, 26.47], [-5.96, 3.34, 24.31], [-8.25, 1.11, 24.31], [-5.96, 1.11, 24.31], [-5.93, 1.11, 22.06], [-8.25, 3.34, 22.14], [-5.95, 3.34, 19.64], [-8.25, 1.11, 20.08], [-6.04, 1.11, 19.91], [-1.37, 1.11, 30.85], [-3.66, 3.33, 30.76], [-1.37, 3.33, 28.71], [-3.66, 1.11, 28.71], [-1.37, 1.11, 28.7], [-1.37, 1.11, 26.51], [-3.66, 3.33, 26.47], [-1.37, 3.34, 24.31], [-3.67, 1.11, 24.31], [-1.37, 1.11, 24.31], [-1.37, 1.11, 22.12], [-3.67, 3.34, 22.12], [-1.38, 3.34, 19.76], [-3.6, 1.11, 20.03], [-1.37, 1.11, 20.01], [-10.54, 1.11, 30.85], [-12.83, 3.33, 30.76], [-10.54, 3.33, 28.71], [-12.83, 1.11, 28.71], [-10.54, 1.11, 28.7], [-10.54, 1.11, 26.51], [-12.83, 3.33, 26.47], [-10.54, 3.34, 24.31], [-12.84, 1.11, 24.31], [-10.54, 1.11, 24.31], [-10.57, 1.11, 22.06], [-12.83, 3.34, 22.12], [-10.55, 3.34, 19.64], [-12.9, 1.11, 20.03], [-10.46, 1.11, 19.91]], "largest_force_eV_per_A": 0.069}, "run_times": ["structure search with the learned potential PET-MAD and D3 (95 atoms): 119 s on 16 vCPUs (AMD EPYC).", "r²SCAN+rVV10 relaxation of a slab in our DFT code, 5 runs (45 to 95 atoms): 44 to 465 s each on 16 vCPUs (Intel Xeon).", "r²SCAN+rVV10 single point of a slab in our DFT code, 5 runs (45 to 95 atoms): 31 to 186 s each on 16 vCPUs (AMD EPYC, Intel Xeon)."]}